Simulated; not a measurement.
{"step": "Al(C2H5)3Cl* → Al(C2H5)2Cl* + C2H5*", "face": "NiAl(110)", "about": "Part of a network of reactions for the thermal atomic layer deposition of NiAl on itself. The slab was cut from the crystal at rev-vdW-DF2's lattice (a = 2.881 Å), and is 6.2 Å thick, with its lowest 50% of atoms held and Al and Ni outermost. In rev-vdW-DF2 it had the lowest surface energy of 8 endings of 5 low-index faces that aren't polar, each in its smallest cell, at chemical potentials midway between those of the film's equilibria with its two neighbouring solids. In rev-vdW-DF2's tests of this slab with Cl, CO and an adatom, a finer k-mesh than the energies' moved an energy of adsorption by up to 0.02 eV (1.2%), a wider cell (where the site was the same) by 0.01 eV (1.1%), and more held layers by 0.04 eV (2.9%), where the percentages are of those energies' mean size.", "method": "Plane-wave PAW DFT in our DFT code. rev-vdW-DF2 made the structures and vibrations, from starts that learned potentials proposed, and r²SCAN+rVV10, optB88-vdW and RPBE are single points on those structures. optB88-vdW is close kin to rev-vdW-DF2, so their agreement shows little, and RPBE has no dispersion, so it binds large fragments too weakly. A star marks what is adsorbed. Each fragment is alone in its cell on a clean face, where a film that grows is crowded and rough. Energies are electronic, with no zero-point energy unless they say so. The slab is Al32Ni32, with its lowest 32 atoms held, in a cell of 0.94 nm² by 27.5 Å, with a dipole correction. Its k-mesh is 2×2 shifted for structures and 3×3 for energies, which are extrapolated from a Gaussian smearing of 0.2 eV. Each energy had a search for lower electronic states. rev-vdW-DF2's also tested for a magnet, and the other methods have spin only where it found one. Wavenumbers are with the slab held still, so by the reduced mass the stretch of a bond to one of its atoms is too low, by up to about half where that atom is much the lighter. Reactants and products are each at their lowest found, and apart, from runs that aren't among those timed here. Atoms count as bonded within 1.22 times the sum of their covalent radii plus 0.1 Å, and hollows of different stacking aren't told apart.", "search": "The learned potential PET-MAD began 36 scans and 80 guesses with the bonds half made, and refined the lowest, which it also tried at 24 other places. Another learned potential climbed from 32 copies of the lowest tops. DFT tried 3 of the lowest paths, and a lower one may exist. Moves between sites and conformers are taken to be faster than the step. One calculator jumped between all these structures, which is the likely cause of any warning on its trajectory's energy.", "known_errors": ["Against 15 barriers of small molecules on Ru, Rh, Ir and NiAl, derived from measurements (three are those of functionals that match molecular beams, one of them RPBE), the mean absolute error was 0.41 eV (46% of the mean size) in rev-vdW-DF2, 0.50 (55%) in r²SCAN+rVV10, 0.35 (39%) in optB88-vdW and 0.16 (18%) in RPBE. On average rev-vdW-DF2 put the 7 from the gas 0.56 eV (77%) too low, the 5 splittings on the surface 0.29 eV (31%) too low and the 3 recombinations 0.28 eV (22%) too high. In rev-vdW-DF2, 29 differences between them of over 0.2 eV (0.87 on average) were 58% off, and 86% had the right sign. So rev-vdW-DF2 missed our pass mark (0.2 eV and 25%, with differences under 50% off and 85% right in sign). RPBE met it. Trends between faces are barely tested. No measured case had a halogen, a precursor or a large ligand, or was on Mo or a silicide.", "In all 26 whole reactions that were checked against tabulated enthalpies (of metal halides, carbonyls and RuO₄), all four methods put the way from the gaseous precursor to the film too far uphill, by a mean 1.6 to 1.9 eV a molecule (47% to 57% of the mean size). Their spread doesn't show this error, and how it's shared among the steps is unknown.", "A random 162 steps were searched again on PET-MAD alone, about three times as hard and from another seed. In rev-vdW-DF2 its top was over 0.1 eV lower (about 14% of a typical barrier) in 24, and that much higher in 11. Only 10 of the lower ones were converged saddles that lead to the products, and those were at most 0.5 eV lower.", "As a test of the program alone, VASP made r²SCAN+rVV10 single points on the same structures for 1099 steps of smaller fragments without spin. Its barriers differed from our DFT code's by a mean 0.004 eV (0.6% of their mean size), and by at most 0.03."], "outcome": "The top is a saddle that was converged on DFT's forces, with a negative curvature along its mode. DFT relaxations from its two sides gave the structures before and after it. Those could stop at 0.05 eV/Å, so either may be a shelf and no true minimum.", "reaction_energy_eV": {"rev-vdW-DF2": -0.44, "r²SCAN+rVV10": -0.43, "optB88-vdW": -0.4, "RPBE": -0.43, "range": "0.04 eV, 9% of their mean size (0.04 eV without RPBE)", "signs": "agree"}, "in_rev-vdW-DF2": {"apart": {"Al(C2H5)3Cl*": "C to 1 Al; Cl to 1 Al", "Al(C2H5)2Cl*": "Al to 2 Al and 1 Ni; Cl to 1 Al", "C2H5*": "C to 1 Al"}, "along_the_path": {"before": {"eV_against_the_top_on_the_structures_mesh": -0.15, "parting_Al1–C9_Å": 2.45, "bonded": "C to 1 Ni; Cl to 1 Al"}, "top": {"eV_against_the_top_on_the_structures_mesh": 0.0, "parting_Al1–C9_Å": 3.19, "bonded": "C to 1 Ni; Cl to 1 Al"}, "after": {"eV_against_the_top_on_the_structures_mesh": -0.86, "parting_Al1–C9_Å": 4.09, "bonded": "Al to 2 Al and 1 Ni; C to 1 Al; Cl to 1 Al"}}, "at_the_top": {"bonds_to_the_slab_Å": {"C9–Ni(s)": [2.04], "Cl23–Al(s)": [2.69]}, "own_bonds_Å": {"Al1–C2": 1.96, "C2–C5": 1.54, "C9–C12": 1.53, "Al1–C16": 1.97, "C16–C19": 1.53, "Al1–Cl23": 2.21}, "bader_charge_e": -0.41, "bader_charges_e": {"Al1": 2.19, "C2": -0.67, "C5": 0.03, "C9": -0.19, "C12": 0.02, "C16": -0.68, "C19": 0.04, "Cl23": -0.86}, "work_function_eV": {"clean": 4.89, "with_it": 4.23}, "d_band_centre_of_the_bonded_atoms_when_clean_eV": -1.53, "largest_move_of_a_slab_atom_Å": 0.2, "wavenumbers_cm-1": "43i 7i 35 40 43 49 56 73 82 105 106 120 131 147 198 208 224 238 261 285 377 413 518 559 632 641 658 867 889 912 922 932 938 968 972 994 1088 1168 1176 1200 1202 1216 1344 1362 1364 1379 1389 1394 1424 1427 1437 1449 1449 1458 2796 2879 2890 2916 2919 2924 2927 2938 2947 2962 2972 2976 2979 2984 2995", "structure_Å": "Al1 0.00 0.00 3.56; C2 1.55 0.43 4.68; H3 2.47 0.38 4.07; H4 1.47 1.47 5.04; C5 1.67 -0.54 5.88; H6 2.54 -0.30 6.51; H7 0.78 -0.50 6.53; H8 1.78 -1.58 5.55; C9 1.11 2.59 2.05; H10 2.00 1.99 2.31; H11 0.22 1.96 2.29; C12 1.09 3.86 2.90; H13 1.13 3.62 3.98; H14 1.95 4.51 2.66; H15 0.17 4.45 2.73; C16 -1.87 0.60 3.70; H17 -2.44 0.18 2.86; H18 -2.24 0.07 4.60; C19 -2.13 2.10 3.85; H20 -3.19 2.32 4.06; H21 -1.88 2.65 2.92; H22 -1.53 2.55 4.66; Cl23 0.21 -2.08 2.82; Ni(s) 1.02 2.81 0.02; Al(s) 0.21 -1.89 0.14"}}, "run_times": ["a search for a fragment's poses with the learned potential PET-MAD (87 atoms): 514 s on 16 vCPUs (AMD EPYC).", "a search for a step's saddles with the learned potential PET-MAD (87 atoms): 4,579 s on 16 vCPUs (Intel Xeon).", "rev-vdW-DF2 search for a saddle and its ends in our DFT code, with the learned potential PET-MAD choosing the steps, 2 runs (87 atoms): 160 to 682 s each on 16 vCPUs (AMD EPYC).", "rev-vdW-DF2 relaxation of a slab in our DFT code (64 atoms): 23 s on 16 vCPUs (AMD EPYC).", "rev-vdW-DF2 single point on a slab in our DFT code, with a search for lower electronic states, 3 runs (64 to 87 atoms): 13 to 331 s each on 16 vCPUs (AMD EPYC).", "r²SCAN+rVV10 single point on a slab in our DFT code, with a search for lower electronic states, 2 runs (64 to 87 atoms): 83 to 118 s each on 16 vCPUs (AMD EPYC).", "optB88-vdW single point on a slab in our DFT code, with a search for lower electronic states, 2 runs (64 to 87 atoms): 24 to 84 s each on 16 vCPUs (AMD EPYC, Intel Xeon).", "RPBE single point on a slab in our DFT code, with a search for lower electronic states, 2 runs (64 to 87 atoms): 21 to 30 s each on 16 vCPUs (AMD EPYC).", "searches for saddles and their ends with a learned potential, and not DFT (87 atoms): 21 s on one shared H100.", "rev-vdW-DF2 force constants of an adsorbate by finite differences in our DFT code, 4 runs (87 atoms): 350 to 809 s each on 16 vCPUs (AMD EPYC, Intel Xeon)."]}